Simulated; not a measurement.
{"formula": "NaCo(CO3)(SO4)", "space_group": "P1", "property": "magnetic ground state among collinear orders", "method": {"name": "r²SCAN+U (U = 2.3 eV on Co)", "program": "dft", "known_error": "On oxides and halides with a U in our tests, it told rightly whether a magnet has a net moment or is an antiferromagnet in 158 of 184, missed measured ordered moments by 0.3 μB on average, and gave an order to 10 of 11 that really have none. Its competing phases and elements may have used any of our builds. Put on one zero, their energies agreed within 0.13 meV per atom in nine of ten, but about one magnetic run in fifty ended in another state."}, "notes": ["The moments are spins alone, and a site's is that within a sphere whose radius is about 0.4 of its atom's shortest bond.", "A label such as Co2 counts that element's sites, in the structure's order.", "In our tests on oxides, the gap in r²SCAN with a U missed measured ones by 0.5 eV on average, and was about as often too wide as too narrow.", "With a U, an order of the d orbitals can distort a crystal far more than it really does."], "caution": "Some of these results are doubtful; see the notes after them.", "values": {"magnetic_order": "antiferromagnetic", "kind_of_order_is_decided_in_this_method": false, "net_moment_μB_per_formula_unit": 0.0, "list_of_orders": [{"order": "the ground state's order (spins opposed in all of the Co1–Co2 pairs at 4.68 Å, none at 4.91 Å, none at 4.93 Å and all at 6.89 Å)", "energy_meV_per_magnetic_atom": -5.3}, {"order": "spins opposed in all of the Co1–Co2 pairs at 4.68 Å, none at 4.91 Å, none at 4.93 Å and none at 6.89 Å", "energy_meV_per_magnetic_atom": -5.2}, {"order": "spins opposed in none of the Co1–Co2 pairs at 4.68 Å, none at 4.91 Å, all at 4.93 Å and all at 6.89 Å", "energy_meV_per_magnetic_atom": -4.8}, {"order": "spins opposed in none of the Co1–Co2 pairs at 4.68 Å, none at 4.91 Å, all at 4.93 Å and none at 6.89 Å", "energy_meV_per_magnetic_atom": -4.7}, {"order": "parallel spins", "energy_meV_per_magnetic_atom": 0}]}, "structure": {"cell": {"a": 4.978, "b": 6.392, "c": 9.38, "alpha": 98.38, "beta": 93.41, "gamma": 93.82}, "sites": [["Na", "1a", 0, 0, 0], ["Na", "1a", 0.4643, 0.5781, 0.6292], ["Co", "1a", 0.3847, 0.7002, 0.2014], ["Co", "1a", 0.9633, 0.2715, 0.5], ["C", "1a", 0.5133, 0.7485, 0.9626], ["C", "1a", 0.9063, 0.2765, 0.7491], ["S", "1a", 0.4413, 0.2406, 0.2809], ["S", "1a", 0.9135, 0.7499, 0.4237], ["O", "1a", 0.0412, 0.6651, 0.2909], ["O", "1a", 0.0427, 0.9554, 0.4894], ["O", "1a", 0.1357, 0.3144, 0.6936], ["O", "1a", 0.2647, 0.7037, 0.9874], ["O", "1a", 0.304, 0.0357, 0.215], ["O", "1a", 0.3181, 0.3254, 0.4155], ["O", "1a", 0.4115, 0.3892, 0.1738], ["O", "1a", 0.6012, 0.7694, 0.8446], ["O", "1a", 0.6204, 0.764, 0.3885], ["O", "1a", 0.6726, 0.7786, 0.0824], ["O", "1a", 0.7103, 0.2534, 0.6468], ["O", "1a", 0.7322, 0.2209, 0.3148], ["O", "1a", 0.8785, 0.2599, 0.8755], ["O", "1a", 0.9381, 0.6014, 0.5312]], "relaxed_in": "r²SCAN+U (U = 2.3 eV on Co)", "starting_structure": "a calculated one from the Materials Project"}, "ground_state": {"method": "r²SCAN+U", "program": "dft", "energy_above_hull_meV_per_atom": 82}, "notes_on_the_results": {"notes": ["By their coarse meshes of k-points, the list's energies can be several meV off.", "The crystal's relaxation began in space group P2_1 with 22 atoms in the primitive cell, and didn't keep that symmetry.", "Started from a learned potential's guess instead, DFT relaxes the crystal into another form, with space group P2_1 and 13.42 Å³ per atom, which is 7 meV per atom lower, and which the energy above the hull doesn't count. That form is antiferromagnetic, with moments of up to 2.21 μB within atomic spheres.", "Spins are opposed in all of the Co1–Co2 pairs at 4.68 Å and in none at 4.91 Å. The spins form alternating (0 1 −2) layers, 4.0 Å apart.", "This is the lowest state found from 22 collinear starts. The list's distances and energies, per Co, are from rougher runs with fewer k-points, on the structure relaxed from parallel spins. With the full k-points, and relaxed only where that promised a gain, this state lies 5.3 meV per Co below parallel spins. Relaxing this order promised next to no gain, so its structure is the one to which the parallel start relaxed. The list leaves out further states, from −4.3 up.", "The electrons with a U may settle in several states, and this is the lowest that a search found in this cell. The orbitals with a U have less symmetry than the starting structure, and the atoms were free to follow. A run that starts from free atoms' orbitals, with high parallel spins, ends instead in another insulating state. Before DFT's relaxation, which may have begun from a structure that a learned potential had relaxed, that lies 16 meV per atom above the lowest state that a search of the orbitals finds."]}}